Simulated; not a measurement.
{"formula": "YbAgAuSi2", "space_group": "I-4m2", "property": "electric field gradients and quadrupole couplings", "method": {"name": "r²SCAN", "program": "dft", "known_error": "These runs use's own PAW data, which differ from the ground state's."}, "notes": ["The gradients are for atoms at rest. Vzz is the tensor's principal value of largest size. A coupling is the size of eQVzz/h, for the isotope's tabulated quadrupole moment Q (Stone, IAEA, INDC(NDS)-0833, 2021).", "Spin–orbit coupling is left out, which can move the gradients at and beside Yb and Au. In our tests it moved some heavy elements' by next to nothing, and Bi's in Bi₂Se₃ by over half.", "The remaining notes are on the crystal's structure and ground state.", "r²SCAN binds trivalent Yb too weakly, by about 0.6 eV for each Yb atom beyond its usual error, and divalent YbCl₂ by 0.4, in our tests against measurement. It also puts Yb's filled 4f levels too high, which narrows the gap of a compound of divalent Yb or closes it."], "caution": "Some of these results are doubtful; see the notes after them.", "values": {"sites": {"Yb": {"Vzz_1e21_V_per_m2": null}, "Ag": {"Vzz_1e21_V_per_m2": -2.05, "asymmetry": 0.0}, "Au": {"Vzz_1e21_V_per_m2": -7.28, "asymmetry": 0.0, "Vzz_axis": "along c", "isotope": "197Au", "quadrupole_coupling_size_MHz": 96.2, "highest_NQR_line_MHz": 48.1}, "Si": {"Vzz_1e21_V_per_m2": 0.66, "asymmetry": 0.5}}}, "structure": {"cell": {"a": 4.212, "c": 10.382}, "sites": [["Yb", "2a", 0, 0, 0], ["Ag", "2c", 0, 0.5, 0.25], ["Au", "2d", 0, 0.5, 0.75], ["Si", "4e", 0, 0, 0.3904]], "relaxed_in": "r²SCAN", "starting_structure": "a calculated one from the Open Quantum Materials Database"}, "ground_state": {"method": "r²SCAN", "program": "dft", "energy_above_hull_meV_per_atom": 23, "magnetic_order": "none"}, "notes_on_the_results": {"notes": ["In 10²¹ V/m², Vzz comes out as +2.19 (asymmetry 0.00) at Yb. That isn't given as a value, since the f shell may be partly filled, and this calculation can't be relied on for which of its orbitals are filled.", "By Löwdin's projections in the DFT code, Au's d orbitals hold 9.58 electrons, and dxy + dx²−y² − (dxz + dyz)/2 − dz² is +0.03, with z along the axis of Vzz. These counts move charge from anions to cations, so they compare only between sites with like neighbours, and to about 0.03 electron. A positive imbalance makes Vzz more positive, but uneven p orbitals, which aren't counted, often outweigh it.", "The gradient at Au is less sure than the known error says. Those of linear gold(I) were 11 to 38% too small, and those of square-planar gold(III) up to 1.9 mm/s off, most of all where the measured one is near zero.", "At Ag and Si, a coarser mesh of k-points may change the gradient by up to a quarter, or by 0.04 × 10²¹ V/m² where it is small.", "The remaining notes are on the crystal's structure and ground state.", "Spin–orbit coupling takes the ground state's density of states at the Fermi level from 0.42 to 0.72 per eV per atom. So large a change may come from a sharp peak, and is then unreliable."]}, "run_times": {"this_property": ["r²SCAN single point with electric field gradients (5 atoms, 4,608 k-points): 46 s on 4 vCPUs (Intel Xeon).", "r²SCAN single point with electric field gradients on a coarser k-mesh as a check (5 atoms, 1,944 k-points): 44 s on 4 vCPUs (Intel Xeon).", "r²SCAN single point (5 atoms, 972 k-points): 47 s on 4 vCPUs (Intel Xeon).", "Together these used 9.1 vCPU-minutes."]}}